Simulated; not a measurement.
{"formula": "Sn", "space_group": "P6/mmm", "property": "Mössbauer parameters", "of": {"nucleus": "119Sn"}, "method": {"name": "r²SCAN", "program": "dft", "known_error": "In our tests its isomer shifts missed 27 measured ones by 0.12 mm/s on average, and its splittings were typically a quarter off, and too large for tin(II)."}, "notes": ["The parameters are for atoms at rest. Velocities are for the γ ray of 23.87 keV. The splitting has the sign of eQVzz, for the excited level's tabulated quadrupole moment Q of −132 mb (Stone, IAEA, INDC(NDS)-0833, 2021).", "The isomer shift is against CaSnO₃ or SnO₂, from the density at the nucleus by a straight line that is fitted to the measured shifts of 27 sites. How well it ranks similar crystals hasn't been tested.", "Spin–orbit coupling is left out, which can move the gradients at and beside Sn. In our tests it moved some heavy elements' by next to nothing, and Bi's in Bi₂Se₃ by over half.", "The remaining notes are on the crystal's structure and ground state.", "r²SCAN puts grey tin, the reference for Sn, about 0.1 eV per atom too far below white tin, the metal (against the real difference in Mehl et al., arXiv:2010.07168). So a metal's formation energy can be about 0.1 eV too high for each Sn atom, as our fit to measured intermetallics also finds, with a wide scatter. That changes its energy above the hull only where elemental Sn is a competing phase."], "caution": "The crystal's structure or ground state is in some doubt; see the notes after the results.", "values": {"sites": {"Sn": {"isomer_shift_mm_per_s": 2.56, "quadrupole_splitting_mm_per_s": 0.68, "Vzz_1e21_V_per_m2": -8.26, "asymmetry": 0, "Vzz_axis": "along c (towards a neighbouring Sn)"}}}, "structure": {"cell": {"a": 3.241, "c": 3.025}, "sites": [["Sn", "1a", 0, 0, 0]], "relaxed_in": "r²SCAN", "starting_structure": "a calculated one from the Open Quantum Materials Database"}, "ground_state": {"method": "r²SCAN", "program": "dft", "energy_above_hull_meV_per_atom": 136, "magnetic_order": "none"}, "notes_on_the_results": {"notes": ["By Löwdin's projections, Sn's valence shell holds 1.57 s and 2.41 p electrons, of which the p orbital along the axis of Vzz holds 0.85 electrons, and the two across it 0.78 each on average. These counts move charge from anions to cations, so they compare only between sites with like neighbours, and to about 0.03 electron. In our tests an imbalance of under 0.2 electron followed the gradient poorly. In a few test crystals an s electron was worth about +3.6 mm/s of shift, and a p electron −0.4.", "The remaining notes are on the crystal's structure and ground state.", "The crystal's relaxation began in space group Cmce with 4 atoms in the primitive cell, and ended within 0.03 Å of the higher symmetry of space group P6/mmm.", "Another structure of this formula, a measured one (COD 9008568) in space group Fd-3m, lies 135 meV per atom below the crystal."]}, "run_times": {"this_property": ["r²SCAN single point with electric field gradients, 2 runs (1 atom): 11 s (16,875 k-points) and 18 s (42,772 k-points) on 4 vCPUs (Intel Xeon).", "r²SCAN single point (1 atom, 8,800 k-points): 7 s on 4 vCPUs (Intel Xeon).", "Together these used 2.4 vCPU-minutes."]}}